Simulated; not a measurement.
{"formula": "LaCuSe2", "space_group": "P2_1/c", "property": "point defect", "of": {"defect": "Cu on La's site"}, "method": {"name": "r²SCAN supercell at one k-point, searched from several starting structures in PBEsol, corrected for its size, and set against HSE06's band edges", "program": "VASP 6.6.1, with our DFT code for the band edges and the permittivity, and pydefect 0.10.1 for the correction"}, "notes": ["Charges from +4 to −4 were calculated, in a supercell of 48 atoms whose images lie 10.2 Å apart. There, at one mean-value k-point, away from Γ, VASP relaxed 38 defect structures with PBEsol, and then, with r²SCAN, the best at each charge that the defect held. A relaxation stops, often at its first step in the second functional, once it is predicted to gain under 4 meV more in the first or 8 meV in the second, and that gain is counted. One that runs out of steps may have up to 50 meV left. The size correction (after Kumagai and Oba) uses a static permittivity of 17 to 21 by axis.", "The remaining notes are on the crystal's structure and ground state.", "r²SCAN puts Cu's and Ag's filled d levels too high, so such a compound's gap is typically 0.6 to 1.1 eV too narrow, and can close."], "caution": "Some of these results are doubtful; see the notes after them.", "values": {"host_band_gap_eV": 1.72, "stable_charges": null, "transition_levels": [{"charges": "0/-1", "above_valence_band_eV": null, "below_conduction_band_eV": null}, {"charges": "-1/-2", "above_valence_band_eV": 0.78, "below_conduction_band_eV": 0.94}], "formation_energy_with_fermi_level_at_valence_band_top_eV": {"0": null, "-1": 1.91, "-2": 2.69, "-4": 7.0}, "formation_energy_with_fermi_level_in_mid_gap_eV": 0.97, "growth_for_these_energies": {"favours_the_defect": "most", "chemical_potentials_from_elements_at_0_K_eV": {"Cu": -0.1, "La": -5.42}, "in_equilibrium_with": ["solid Cu₃Se₂ from the Materials Project", "solid La₁₀Se₁₉ from the Materials Project"]}, "opposite_growth": {"chemical_potentials_from_elements_at_0_K_eV": {"Cu": 0.0, "La": -4.95}, "in_equilibrium_with": ["elemental Cu", "solid La₂Se₃ (structure by analogy)"], "adds_to_formation_energy_eV": 0.37}, "unpaired_electrons": {"0": 0, "-1": 1, "-2": 0}}, "structure": {"cell": {"a": 6.853, "b": 7.596, "c": 7.24, "beta": 97.26}, "sites": [["La", "4e", 0.191, 0.0503, 0.2999], ["Cu", "4e", 0.4314, 0.6571, 0.452], ["Se", "4e", 0.0901, 0.7249, 0.4985], ["Se", "4e", 0.4088, 0.1144, 0.7229]], "relaxed_in": "r²SCAN", "starting_structure": "a measured one from the Crystallography Open Database"}, "ground_state": {"method": "r²SCAN", "program": "our DFT code", "energy_above_hull_meV_per_atom": 0, "magnetic_order": "none"}, "notes_on_the_results": {"notes": ["Aligned by the mean electrostatic potential, HSE06's valence-band top lies 0.42 eV below r²SCAN's, and its conduction-band bottom 0.09 eV above r²SCAN's, whose gap is 1.21 eV with the supercell's settings. Unless it is said below, a deep level stays put while those edges move, so its depth changes by that edge's shift.", "It isn't known whether the defect can turn positive.", "At a charge of −2, it has 4 Se at 2.36 to 3.20 Å and 2 Cu at 2.49 to 2.55 Å, where La had 7 Se at 2.98 to 3.27 Å and 3 Cu at 3.45 to 3.55 Å (of which 1 Cu is now 4.65 Å away and 4 Se are now 3.51 to 5.38 Å away), and lies 2.3 Å off the site. At a charge of −1, with one unpaired electron and 35% of the atoms' spin on one Cu, it has 5 Se at 2.43 to 2.83 Å, where La had 7 Se at 2.98 to 3.27 Å and 3 Cu at 3.45 to 3.55 Å (of which 3 Cu are now 3.93 to 4.56 Å away and 3 Se are now 4.17 to 4.35 Å away), and lies 1.5 Å off the site. At a charge of 0, it has 4 Se at 2.41 to 2.66 Å, where La had 7 Se at 2.98 to 3.27 Å and 3 Cu at 3.45 to 3.55 Å (of which 3 Cu are now 3.91 to 4.42 Å away and 3 Se are now 4.04 to 4.28 Å away), and lies 1.4 Å off the site.", "The following capture's numbers are only for information, and aren't settled, since its level may in truth be shallow. At a charge of −1 the defect can capture an electron from the conduction-band bottom, which frees 0.94 eV. The atoms then rearrange, by 21.8 amu^½ Å in mass-weighted distance, and give 0.28 eV to phonons, so the emission peaks at 0.66 eV. Of that relaxation, 0.09 eV is the correction for the cell's size, mostly for the ions' polarisation beyond it. The motion and its forces are only those within the cell. An atom moves by 1.5 Å or more, so that distance is too long if a like site lies nearer. By the forces that set off that motion, the phonons' mean energy is 15 meV, and so the Huang–Rhys factor is 19. That makes the band 0.15 eV wide at half its height in the cold, and 0.29 eV at 300 K. The two states' parabolas cross 0.39 eV up, which is the classical barrier to capture without light. Any error in HSE06's gap passes into these energies.", "Where Cu has a partly filled d or f shell, its levels are less sure, since r²SCAN misplaces such a shell. Much of the conduction-band bottom lies on La, whose 4f levels r²SCAN misplaces, so the defect's levels are less sure than usual.", "This method gives each carrier all of its band edge's move from r²SCAN to HSE06, or none of it, though a carrier may really take a part. Carriers that several atoms near the defect share are given none, which may leave the calculated state too low at a charge of 0 and −1. Carriers in a wide orbital are given all of it, which raises the calculated state by 2.5 eV at a charge of +4, 0.8 eV at +2, 0.4 eV at +1 and 0.2 eV at −4, and may be too much. So the energy at a charge of +4, +2, +1 or 0 turns on that, and isn't settled. That leaves the list of stable charges and the level (0/−1) unsettled.", "These numbers aren't settled, and are only for information. Counted from the valence-band top, the runs put the level (0/−1) at 0.34 eV.", "With the Fermi level less than 0.38 eV below the conduction-band bottom its energy is below zero, so it would form until it had pushed the Fermi level back.", "At a charge of −4, where it isn't stable, the last carriers may be the band's own, which only so small a cell holds near the defect. The size correction reaches 2.4 eV, so the energy at a charge of −4 is less sure. The depth of the level (−1/−2) is nearly all the valence-band top's move to HSE06's and the size correction, so it may in truth be shallow. Each charge's spin was chosen at a k-point that splits degenerate levels, and in PBEsol unless another came close there, so a higher one may be the true one. At a charge of −2 it has moved so far that it is really an interstitial beside a vacancy. Only the nearest neighbours are listed, so longer bonds may be left out.", "With two or more holes, this defect may have a lower structure than the search found, since the atoms around it can then bond or move in more ways than were tried. So the values that this is likeliest to change aren't given, and the others are for the structures that were found."], "on_the_method": {"known_error": "This sort of defect wasn't checked systematically, but donors' levels deeper than 0.1 eV were 0.4 eV from measured ones on average, and anion vacancies' 0.6 eV; formation energies were 0.5 eV off for Schottky and Frenkel pairs, nearly all in halides, and a like calculation of neutral oxygen vacancies was 0.8 eV off."}}, "run_times": {"this_property": ["Our DFT code, r²SCAN single point (16 atoms, 36 k-points): 19 s on 4 vCPUs (AMD EPYC).", "Our DFT code, HSE06 single point with band energies (16 atoms, 40 k-points, bands at 1 k-point): 4.7 min on 16 vCPUs (AMD EPYC).", "Our DFT code, r²SCAN single point with band energies (16 atoms, 60 k-points, bands at 4 k-points): 26 s on 4 vCPUs (AMD EPYC).", "Our DFT code, r²SCAN DFPT Γ-point phonons, permittivity and Born charges with their ground state (16 atoms, 60 k-points, further k-points of its own for the field's response): 4.2 min on 16 vCPUs (AMD EPYC).", "pydefect, finite-size charge corrections, 48 runs: 2 to 5 s each on 4 vCPUs, summing to 2.0 min.", "Its runs, timed or not, include those on the perfect crystal, and any on an element, but not those behind its hull of competing phases."]}}